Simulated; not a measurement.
{"material": "amorphous Ti₆₆La₃₄ oxide", "family": "amorphous high-κ oxides", "design": {"base": "Ti", "second": "La", "second_percent": 34, "third": null, "third_percent": 0, "fourth": null, "fourth_percent": 0, "nitrogen": 0}, "nominal_atomic_percent": {"La": 12.01, "O": 64.66, "Ti": 23.32}, "method": "The learned potential PET-MAD-S 1.6 cooled 6 melts of about 100 atoms (starting temperature 3200 to 4100 K) at 70 to 90 K/ps, with its pressure corrected to DFT's, to 45% of their starting temperature, and then to 300 K in a few ps. r²SCAN+rVV10 then relaxed each glass's atoms and volume at 0 K. Springs kept the hot anions from pairing. So fast a quench leaves more disorder than a real glass has, and the composition may really crystallise or unmix. VASP then calculated the cells in r²SCAN+rVV10 at one k-point, without spin. A learned potential proposes how the ions follow a strain or a field, and directions in which it slides are pinned. That can leave one cell's modulus a fifth too high. The moduli are Voigt's averages, an upper bound. Neighbours are counted within 1.32 times the cation's usual distance to its three nearest anions, and their means are over the cations. The mean bond length averages each kind of bond's median. The formation energy is from the elements' crystals and molecules, with no correction. The electrons' responses are plain r²SCAN's. The spectrum is of independent electrons on a finer mesh, with the empty bands raised by HSE06's shift. Tauc's line is fitted where α is 30,000 to 200,000 per cm, and no gap is given where it ends well below the cells' lowest transitions. The index is at 633 nm, from ε∞ in a finite field, with that spectrum's dispersion.", "check_against_measurements": {"summary": "Against measurements on dense films and bulk glasses of oxides and oxynitrides, this method's mean error, and its root-mean-square error in a change, were: density 1% low and 5% (45 cases); Young's modulus 18% low and 21% (29 cases); index 1% high and 3% (34 cases); dielectric constant κ 3% low and 37% (76 cases); Tauc gap 13% low and 23% (31 cases, and 1 with no value). Over amorphous materials of all sorts, they were 1% high and 2% for 50 bond lengths, and 1% high and 13% for 53 coordination numbers. No formation energy or thermal conductivity was compared.", "properties": {"density": {"bar": "met", "least_change_taken_as_resolved": "12%"}, "Young's modulus": {"bar": "missed, with an error in a change of 21% (23% among films), against a bar of 11% and 64% for predicting no change", "least_change_taken_as_resolved": "26%"}, "refractive index": {"bar": "missed, with an error in a change of 4.1% among films, against a bar of 3.5% and 19% for predicting no change", "least_change_taken_as_resolved": "7%"}, "dielectric constant κ": {"bar": "missed, with an error in a change of 37% (45% among films), against a bar of 15% and 90% for predicting no change", "least_change_taken_as_resolved": "57%"}, "Tauc gap": {"bar": "missed, with an error in a change of 23%, against a bar of 9% and 39% for predicting no change", "least_change_taken_as_resolved": "26%"}, "mean bond length": {"bar": "missed, with an error in a change of 2.7% among films, against a bar of 2% and 22% for predicting no change", "least_change_taken_as_resolved": "4%"}, "mean coordination number": {"bar": "missed, with an error in a change of 13% (15% among films), against a bar of 10% and 69% for predicting no change", "least_change_taken_as_resolved": "17%"}}}, "known_limit": "In the comparison with measurements, five of nine films with much La or Zr had a calculated κ of 1.6 to 1.8 times the measured one, though two of LaLuO₃ had a third too little. So a rise in κ that comes from adding either may not be real.", "density_g_per_cm3": {"mean": 4.901, "standard_error": 0.042, "cells": 6}, "youngs_modulus_gpa": {"mean": 103.911, "standard_error": 6.275, "cells": 6}, "refractive_index": {"mean": 2.237, "standard_error": 0.018, "cells": 4}, "static_dielectric_constant": {"mean": 26.706, "standard_error": 0.925, "cells": 4}, "tauc_gap_ev": {"mean": 4.292, "standard_error": 0.042, "cells": 4}, "mean_coordination": {"mean": 6.351, "standard_error": 0.08, "cells": 6}, "mean_bond_length_angstrom": {"mean": 2.184, "standard_error": 0.007, "cells": 6}, "formation_energy_ev_per_atom": {"mean": -3.525, "standard_error": 0.005, "cells": 6}, "neighbours": {"La": {"O": {"number": 8.153, "median_distance_angstrom": 2.521}}, "O": {"La": {"number": 1.521, "median_distance_angstrom": 2.521}, "Ti": {"number": 1.951, "median_distance_angstrom": 1.922}}, "Ti": {"O": {"number": 5.417, "median_distance_angstrom": 1.922}}}, "spectrum": {"note": "Near and below the gap it includes the defect states that so fast a quench leaves.", "photon_energy_ev": [3.3, 3.8, 4.3, 4.8, 5.3, 5.8, 6.3, 6.8, 7.3], "epsilon_2": [0.0, 0.0, 0.055, 0.951, 3.198, 4.981, 5.434, 5.237, 5.362]}, "notes_on_the_results": {"remarks": ["HSE06's highest filled and lowest empty levels at Γ, which may be a defect's, lie 4.31, 4.16, 3.97, 4.38 eV apart in the cells. It puts the six levels on each side of the gap 1.18 eV further apart, on average, than r²SCAN does.", "Tauc's line is fitted to the cells' mean r²SCAN spectrum of independent electrons, raised by that much, where α is 30,000 to 200,000 cm⁻¹. α first reaches 10,000 cm⁻¹ at 4.40 eV and 100,000 cm⁻¹ at 4.90 eV.", "The cells' own indices are 2.239, 2.254, 2.269, 2.185, and those cells' mean density is 4.896 g/cm³."]}, "run_times": ["melt and quench on the learned potential PET-MAD-S 1.6 (with VASP's single points, to correct its pressure), 6 runs (99 to 102 atoms): 6,463 to 9,199 s each on 4 vCPUs (AMD EPYC).", "r²SCAN+rVV10 relaxation in VASP, 6 runs (99 to 102 atoms): 442 to 1,489 s each on 16 vCPUs (AMD EPYC, Intel Xeon).", "r²SCAN response to a field in VASP, 4 runs (99 to 102 atoms): 1,563 to 3,295 s each on 16 vCPUs (AMD EPYC, Intel Xeon).", "r²SCAN response to a field in VASP (again, by damped steps, as the Born charges had missed their sum rule) (99 atoms): 4,267 s on 16 vCPUs (AMD EPYC).", "r²SCAN+rVV10 force constants in VASP, 4 runs (99 to 102 atoms): 864 to 1,330 s each on 16 vCPUs (AMD EPYC, Intel Xeon).", "r²SCAN+rVV10 elastic constants in VASP, 6 runs (99 to 102 atoms): 1,382 to 2,035 s each on 16 vCPUs (AMD EPYC, Intel Xeon).", "HSE06 levels in VASP, 4 runs (99 to 102 atoms): 308 to 578 s each on 16 vCPUs (AMD EPYC, Intel Xeon).", "r²SCAN optical spectrum in VASP, 4 runs (99 to 102 atoms): 1,094 to 2,022 s each on 16 vCPUs (AMD EPYC)."]}